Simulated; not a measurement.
{"formula": "Sr5Cu", "space_group": "Cm", "property": "plasma frequency and Fermi velocity", "method": {"name": "r²SCAN", "program": "The DFT code and BoltzTraP2 26.3.1", "known_error": "In our tests on 28 metals, its plasma frequencies missed the measured ones by 13% in the median and were mostly too high, most of all in the magnets Fe and FeSn, at 1.7 and 2.6 times the measured."}, "notes": ["BoltzTraP2 interpolated the bands from 574 irreducible k-points. The sums over the Fermi surface are at 300 K, without spin–orbit coupling. The plasma frequency is Drude's, unscreened. All electrons are taken to have one mean free path λ, which isn't calculated. Correlations that make electrons heavier are left out.", "These are the figures of the magnetic order that is given, and can change much with that order.", "The remaining notes are on the crystal's structure and ground state.", "r²SCAN can give a metal moments that are too large, or that the real one lacks, and can choose the wrong order."], "caution": "The crystal's structure or ground state is in some doubt; see the notes after the results.", "structure": {"cell": {"a": 14.133, "b": 4.175, "c": 9.911, "beta": 103.45}, "sites": [["Sr", "2a", 0, 0, 0], ["Sr", "2a", 0.0844, 0, 0.4229], ["Sr", "2a", 0.2993, 0, 0.2139], ["Sr", "2a", 0.3936, 0, 0.6221], ["Sr", "2a", 0.7, 0, 0.7953], ["Cu", "2a", 0.7543, 0, 0.4479]], "relaxed_in": "r²SCAN", "starting_structure": "a calculated one from the Alexandria database"}, "values": {"plasma_frequency_eV": 1.6, "rms_fermi_velocity_1e5_m_per_s": 2.86, "resistivity_times_mean_free_path_1e-16_ohm_m2": 63.3, "lowest_plasma_frequency_eV": 1.28, "highest_plasma_frequency_eV": 1.82, "resistivity_times_mean_free_path_along_best_axis_1e-16_ohm_m2": 50.4, "resistivity_times_mean_free_path_along_worst_axis_1e-16_ohm_m2": 92.1, "spin_polarisation_of_current_percent": 5}, "ground_state": {"method": "r²SCAN", "program": "dft", "energy_above_hull_meV_per_atom": 69, "magnetic_order": "ferromagnetic", "kind_of_order_is_decided_in_this_method": false}, "notes_on_the_results": {"notes": ["The plasma frequency is 1.82 eV along b, 1.65 along [101] and 1.28 at 21° from [10−1], with a root mean square of 1.60.", "The resistivity times λ is 50.4 × 10⁻¹⁶ Ω m² along b, 60.0 at 5° from [101] and 92.1 at 20° from c, with a harmonic mean of 63.3.", "The mean plasma frequency is 1.16 eV for the majority spin and 1.10 eV for the minority spin, which add in squares. In these sums the two spins have 0.24 and 0.33 states per eV and atom, with root-mean-square velocities of 3.18 and 2.60 × 10⁵ m/s. With one relaxation time, the current's spin polarisation is 5%, in favour of the majority spin.", "The remaining notes are on the crystal's structure and ground state.", "The magnetic order is undecided, since no order with opposed spins was tried."]}, "run_times": {"this_property": ["r²SCAN single point with band energies, 5 runs (6 atoms, 400 k-points, spin-polarised): from 2.1 min (bands at 82 k-points) to 2.7 min (bands at 320 k-points) on 16 vCPUs (AMD EPYC), summing to 12 min.", "BoltzTraP2, band interpolation and Boltzmann transport, 3 runs (6 atoms, 12 bands): from 2 s (82 irreducible k-points) to 4 s (574 irreducible k-points) on 4 vCPUs (Intel Xeon), summing to 8 s.", "Together these used 3.2 vCPU-hours."]}}